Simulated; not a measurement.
{"formula": "Nb2Pd8As", "space_group": "Immm", "property": "electric field gradients and quadrupole couplings", "method": {"name": "r²SCAN", "program": "dft", "known_error": "In our tests on 74 crystals, 83 quadrupole couplings of various elements lay typically 10% from the measured ones, and within 25% four times in five, though small ones can be far off."}, "notes": ["The gradients are for atoms at rest. Vzz is the tensor's principal value of largest size. A coupling is the size of eQVzz/h, for the isotope's tabulated quadrupole moment Q (Stone, IAEA, INDC(NDS)-0833, 2021). A site's number counts its element's sites in the structure's order."], "caution": "Some of these results are doubtful; see the notes after them.", "structure": {"cell": {"a": 4.578, "b": 5.622, "c": 13.518}, "sites": [["Nb", "4i", 0, 0, 0.1907], ["Pd", "4g", 0, 0.2477, 0], ["Pd", "4j", 0.5, 0, 0.3096], ["Pd", "8l", 0, 0.2616, 0.3636], ["As", "2c", 0.5, 0.5, 0]], "relaxed_in": "r²SCAN", "starting_structure": "a calculated one from the Alexandria database"}, "values": {"sites": {"Nb": {"Vzz_1e21_V_per_m2": -6.95, "asymmetry": 0.43, "isotope": "93Nb", "quadrupole_coupling_size_MHz": 53.8, "highest_NQR_line_MHz": 8.83}, "Pd1": {"Vzz_1e21_V_per_m2": null}, "Pd2": {"Vzz_1e21_V_per_m2": null}, "Pd3": {"Vzz_1e21_V_per_m2": null}, "As": {"Vzz_1e21_V_per_m2": 12.8, "asymmetry": 0.37, "Vzz_axis": "along a", "isotope": "75As", "quadrupole_coupling_size_MHz": 96.4, "highest_NQR_line_MHz": 49.2}}}, "ground_state": {"method": "r²SCAN", "program": "dft", "energy_above_hull_meV_per_atom": 87, "magnetic_order": "none"}, "notes_on_the_results": {"notes": ["In 10²¹ V/m², Vzz comes out as −0.75 (asymmetry 0.58) at Pd1, +3.7 (asymmetry 0.62) at Pd2 and +4.33 (asymmetry 0.65) at Pd3. That isn't given as a value, since it's what is left of large parts that cancel, on which our codes have disagreed.", "By Löwdin's projections, As's p orbital along the axis of Vzz holds 1.16 electrons, and the two across it 1.20 each on average. These counts move charge from anions to cations, so they compare only between sites with like neighbours, and to about 0.03 electron. In our tests an imbalance of under 0.2 electron followed the gradient poorly.", "At Nb, a coarser mesh of k-points may change the gradient by up to a quarter, or by 0.04 × 10²¹ V/m² where it is small."]}, "run_times": {"this_property": ["r²SCAN single point with electric field gradients (11 atoms, 1,125 k-points): 21 s on 16 vCPUs (Intel Xeon).", "r²SCAN single point with electric field gradients (11 atoms, 540 k-points): 42 s on 4 vCPUs (Intel Xeon).", "r²SCAN single point (11 atoms, 540 k-points): 68 s on 4 vCPUs (Intel Xeon).", "Together these used 13 vCPU-minutes."]}}